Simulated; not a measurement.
{"formula": "Pd3CuAu12", "space_group": "P4/mmm", "property": "plasma frequency and Fermi velocity", "method": {"name": "r²SCAN", "program": "The DFT code and BoltzTraP2 26.3.1", "known_error": "In our tests on 28 metals, its plasma frequencies missed the measured ones by 13% in the median and were mostly too high, most of all in the magnets Fe and FeSn, at 1.7 and 2.6 times the measured."}, "notes": ["BoltzTraP2 interpolated the bands from 3570 irreducible k-points. The sums over the Fermi surface are at 300 K, without spin–orbit coupling. The plasma frequency is Drude's, unscreened. All electrons are taken to have one mean free path λ, which isn't calculated. Correlations that make electrons heavier are left out."], "values": {"plasma_frequency_eV": 6.99, "rms_fermi_velocity_1e5_m_per_s": 9.91, "resistivity_times_mean_free_path_1e-16_ohm_m2": 10.5, "lowest_plasma_frequency_eV": 6.93, "highest_plasma_frequency_eV": 7.11, "resistivity_times_mean_free_path_along_best_axis_1e-16_ohm_m2": 10.1, "resistivity_times_mean_free_path_along_worst_axis_1e-16_ohm_m2": 10.7}, "structure": {"cell": {"a": 4.061, "c": 16.161}, "sites": [["Pd", "1a", 0, 0, 0], ["Pd", "2g", 0, 0, 0.2524], ["Cu", "1b", 0, 0, 0.5], ["Au", "1c", 0.5, 0.5, 0], ["Au", "1d", 0.5, 0.5, 0.5], ["Au", "2h", 0.5, 0.5, 0.2525], ["Au", "4i", 0, 0.5, 0.1262], ["Au", "4i", 0, 0.5, 0.3788]], "relaxed_in": "r²SCAN", "starting_structure": "a calculated one from the Alexandria database"}, "ground_state": {"method": "r²SCAN", "program": "dft", "energy_above_hull_meV_per_atom": 9, "magnetic_order": "none"}, "notes_on_the_results": {"notes": ["The plasma frequency is 6.93 eV in the ab plane and 7.11 along c, with a root mean square of 6.99. On their own k-mesh, these sums have 0.32 states per eV and atom at the Fermi level.", "The resistivity times λ is 10.7 × 10⁻¹⁶ Ω m² in the ab plane and 10.1 along c, with a harmonic mean of 10.5."]}, "run_times": {"this_property": ["r²SCAN single point with band energies, 19 runs (16 atoms, 196 k-points): from 10 s (bands at 40 k-points) to 1.9 min (bands at 320 k-points) on 16 vCPUs, summing to 15 min.", "BoltzTraP2, band interpolation and Boltzmann transport, 5 runs (16 atoms, 12 bands): from 15 s (40 irreducible k-points) to 39 s (1,309 irreducible k-points) on 4 vCPUs (AMD EPYC), summing to 2.1 min.", "BoltzTraP2, band interpolation and Boltzmann transport (16 atoms, 12 bands, 3,570 irreducible k-points): 99 s on 32 vCPUs (AMD EPYC).", "Together these used 5.0 vCPU-hours."]}}